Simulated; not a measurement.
{"formula": "SrTeO4", "space_group": "Pbcn", "property": "point defect", "of": {"defect": "Sb on Te's site"}, "method": {"name": "r²SCAN supercell at one k-point, searched from several starting structures in PBEsol, corrected for its size, and set against HSE06's band edges", "program": "VASP 6.6.1, with our DFT code for the band edges and the permittivity, and pydefect 0.10.1 for the correction", "known_error": "Twenty-four acceptors' levels were 0.26 eV from measured ones on average, and mostly too deep; formation energies were 0.5 eV off for Schottky and Frenkel pairs, nearly all in halides, and a like calculation of neutral oxygen vacancies was 0.8 eV off."}, "notes": ["Charges from +1 to −1 were calculated, in a supercell of 96 atoms whose images lie 11.2 Å apart. There, at one mean-value k-point, away from Γ, VASP relaxed nine defect structures with PBEsol, and then, with r²SCAN, the best at each charge that the defect held. A relaxation stops, often at its first step in the second functional, once it is predicted to gain under 4 meV more in the first or 8 meV in the second, and that gain is counted. One that runs out of steps may have up to 50 meV left. The size correction (after Kumagai and Oba) uses a static permittivity of 7.2 to 12.7 by axis.", "This Sb has no valence electron left to give once the defect's charge is −1, so at +1 the further holes are on the host's atoms. Only the nearest neighbours are listed, so longer bonds may be left out.", "The remaining notes are on the crystal's structure and ground state.", "The gap in r²SCAN is typically 20 to 30% too narrow, by our tests."], "caution": "Some of these results are doubtful; see the notes after them.", "values": {"stable_charges": null, "transition_levels": null, "formation_energy_with_fermi_level_at_valence_band_top_eV": null, "formation_energy_with_fermi_level_in_mid_gap_eV": null}, "structure": {"cell": {"a": 5.6, "b": 13.15, "c": 5.03}, "sites": [["Sr", "4c", 0, 0.1664, 0.25], ["Te", "4c", 0, 0.4302, 0.25], ["O", "8d", 0.1874, 0.4577, 0.5724], ["O", "8d", 0.2143, 0.3333, 0.1314]], "relaxed_in": "r²SCAN", "starting_structure": "a measured one from the Crystallography Open Database"}, "ground_state": {"method": "r²SCAN", "program": "our DFT code", "energy_above_hull_meV_per_atom": 0, "magnetic_order": "none"}, "notes_on_the_results": {"notes": ["The band edges are HSE06's, by our DFT code, 4.3 eV apart. Aligned by the mean electrostatic potential, HSE06's valence-band top lies 0.85 eV below r²SCAN's, and its conduction-band bottom 0.35 eV above r²SCAN's, whose gap is 3.12 eV with the supercell's settings. These values leave out spin–orbit coupling, which hardly changes the ground state's gap. Unless it is said below, a deep level stays put while those edges move, so its depth changes by that edge's shift.", "The defect's levels aren't settled, since at a charge of 0 a run didn't finish or didn't settle.", "The study goes on without counting those runs of the defect, so none of the numbers below is settled. As the Fermi level rises through the gap, the defect's charge goes from +1 to 0, then −1. (+1/0) lies 0.67 eV above the valence-band top and 3.65 eV below the conduction-band bottom. (0/−1) lies 1.51 eV above the valence-band top and 2.81 eV below the conduction-band bottom. A missing state could only deepen the acceptor level.", "At a charge of −1, it has 6 O at 1.90 to 2.08 Å, where Te had 6 O at 1.85 to 2.02 Å. At a charge of 0, with one unpaired electron and 89% of the atoms' spin on two O, it has 6 O at 1.94 to 2.01 Å, where Te had 6 O at 1.85 to 2.02 Å. At a charge of +1, it has 6 O at 1.95 to 2.00 Å, where Te had 6 O at 1.85 to 2.02 Å, and lies 0.4 Å off the site, and two O have formed a bond of 1.58 Å.", "Formation energy, not settled: 1.22 eV with the Fermi level in mid-gap (1.19 eV at the valence-band top and −0.94 eV at the conduction-band bottom), under the conditions of growth that favour the defect most, with chemical potentials, counted from the elements at 0 K, of −3.13 eV for Sb and −1.52 eV for Te, in equilibrium with O₂ gas at 1000 K and 1 bar and solid Sr₂Sb₂O₇ from the Materials Project. Where the energy is below zero, the defect would form until it had moved the Fermi level.", "At a charge of 0 the defect can capture an electron from the conduction-band bottom, which frees 2.81 eV. Its luminescence isn't settled, since its levels aren't, so these numbers are only for information. The atoms then move, by 3.0 amu^½ Å in mass-weighted distance, and give 1.33 eV to phonons, so the emission peaks at 1.48 eV. Of that relaxation, 0.36 eV is the correction for the cell's size, mostly for the ions' polarisation beyond it. The motion and its forces are only those within the cell. By the forces that set off that motion, the phonons' mean energy is 50 meV, and so the Huang–Rhys factor is 27. That makes the band 0.61 eV wide at half its height in the cold, and 0.70 eV at 300 K. The two states' parabolas cross 0.41 eV up, which is the classical barrier to capture without light. Any error in HSE06's gap passes into these energies.", "At a charge of 0 at least one starting structure didn't settle, or rearranged the whole cell, and is left out."]}, "run_times": {"this_property": ["Our DFT code, r²SCAN single point (24 atoms, 24 k-points): 13 s on 4 vCPUs (Intel Xeon 6975P-C).", "Our DFT code, HSE06 single point with band energies (24 atoms, 18 k-points, bands at 1 k-point): 83 s on 16 vCPUs (AMD EPYC).", "Our DFT code, r²SCAN single point with band energies (24 atoms, 64 k-points, bands at 4 k-points): 21 s on 4 vCPUs (AMD EPYC).", "Our DFT code, r²SCAN DFPT Γ-point phonons, permittivity and Born charges with their ground state (24 atoms, 24 k-points, further k-points of its own for the field's response): 5.6 min on 4 vCPUs (Intel Xeon Platinum 8259CL).", "pydefect, finite-size charge corrections, 10 runs: 2 to 4 s each on 4 vCPUs (AMD EPYC), summing to 29 s.", "Its runs, timed or not, include those on the perfect crystal, and any on an element, but not those behind its hull of competing phases."]}}